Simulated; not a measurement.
{"formula": "La4CuIn12", "space_group": "Im-3m", "property": "orbital make-up of the electronic states", "method": {"name": "r²SCAN, with Löwdin's projections of the states", "program": "our DFT code", "known_error": "In our tests on 61 crystals, our DFT code and VASP agreed within 0.05 eV on a centre and 1 point on a share nine times in ten, but another choice of orbitals often changes a share by 10 to 60% of itself, and typically moves a centre by 0.1 eV, or by 0.3 for an early metal's d and 0.7 for a metal's p."}, "notes": ["Our DFT code projects the states on free atoms' orbitals, made orthogonal by Löwdin's method, and our own script averages over energy, so counts and shares are approximate.", "A shell's centre is the mean energy of the middle 80% of its filled states, over all its element's atoms, and its marks are the means around their 10% and 90% points. Its count includes its share of the bonds, so a formally empty shell has one too.", "Energies are from the Fermi level, and states are counted down to −12 eV, or −17 for La 5d, In 5s and In 5p. A shell may have gaps between its marks, so its centre is a mean and needn't be a level. Weight in a distant band can pull a mark far out, and the centre too.", "Densities of states are of both spins, and are converged to about 5%, except beside narrow peaks and in dips. Those at the Fermi level are averaged over about 0.1 eV, so beside a steep edge they take in its tail.", "The rest of the states lies in shells that aren't named, such as most elements' outer s, or in no orbital, as between the atoms. Most metals' empty p shells aren't projected on, so their neighbours' counts and shares take in part of that weight.", "The d shell of La is wide enough to take in part of the neighbours' states, so its weight in the filled states and at the Fermi level can be too high.", "The f shell of La is empty in the free atom, so its count is mixed in from other states, and its weight in the filled states and at the Fermi level depends much on the projection.", "These states are calculated without spin–orbit coupling, which would split In 5p."], "structure": {"cell": {"a": 9.595}, "sites": [["La", "8c", 0.25, 0.25, 0.25], ["Cu", "2a", 0, 0, 0], ["In", "12d", 0.25, 0, 0.5], ["In", "12e", 0.283, 0, 0]], "relaxed_in": "r²SCAN", "starting_structure": "a calculated one from the Alexandria database"}, "values": {"filled_shells": {"La 5d": {"electrons_per_atom": 2.4, "centre_eV": -2.2, "lower_mark_eV": -5.9, "upper_mark_eV": -0.5}, "La 4f": {"electrons_per_atom": 0.1, "centre_eV": -1.19, "lower_mark_eV": -4.0, "upper_mark_eV": -0.1}, "Cu 3d": {"electrons_per_atom": 9.7, "centre_eV": -3.5, "lower_mark_eV": -4.1, "upper_mark_eV": -2.9}, "In 5s": {"electrons_per_atom": 1.1, "centre_eV": -5.4, "lower_mark_eV": -8.0, "upper_mark_eV": -2.1}, "In 5p": {"electrons_per_atom": 1.9, "centre_eV": -2.75, "lower_mark_eV": -6.8, "upper_mark_eV": -0.7}}, "states_at_the_fermi_level_per_eV_per_atom": 0.42, "mean_states_per_eV_per_atom_in_ranges_from_the_fermi_level": {"−1.5 to 0 eV": 0.52, "−0.3 to 0 eV": 0.31, "0 to 0.3 eV": 0.48, "0 to 1.5 eV": 0.61}, "shares_at_the_fermi_level_percent": {"In 5p": 42, "La 5d": 30, "In 5s": 15, "La 4f": 8, "Cu 3d": 2, "the rest": 4}, "states_at_the_fermi_level_per_eV_per_atom_of_its_element": {"La 5d": 0.53, "La 4f": 0.14, "Cu 3d": 0.12, "In 5s": 0.089, "In 5p": 0.25}}, "ground_state": {"method": "r²SCAN", "program": "our DFT code", "energy_above_hull_meV_per_atom": 22, "magnetic_order": "none"}, "notes_on_the_results": {"notes": ["Within 1.5 eV of the Fermi level the density of states, per eV and atom and averaged over about 0.1 eV, is highest (1.05) at the upper end of that range. Within 1.5 eV of the Fermi level it is lowest (0.27) at −0.15 eV."]}, "run_times": {"this_property": ["Our DFT code, r²SCAN single point with density of states (17 atoms, 6×6×6 k-mesh, 10×10×10 k-mesh for the density of states): 28 s on 16 vCPUs (AMD EPYC)."]}}